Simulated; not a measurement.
{"formula": "Ba3In2WO9", "space_group": "P-3m1", "property": "band gap under pressure", "method": {"name": "r²SCAN, from cells of slightly less and more volume with the shape and atoms relaxed, at 0 K", "program": "dft", "known_error": "In our tests of r²SCAN on nine mostly stiff crystals without moments, the gap's dE/d ln V was on average 1.0 eV from the measured one and its dE/dP 7 meV per GPa, though a soft crystal's error per GPa can be many times that."}, "notes": ["The slopes leave out spin–orbit coupling, which can change them.", "The remaining notes are on the crystal's structure and ground state.", "The gap in r²SCAN is typically 20 to 30% too narrow, by our tests."], "caution": "The crystal's structure or ground state is in some doubt; see the notes after the results.", "values": {"gap_slope_with_pressure_meV_per_GPa": -13.6, "gap_slope_with_log_volume_eV": 1.93, "least_direct_gap_slope_with_log_volume_eV": 1.91, "hydrostatic_bulk_modulus_GPa": 142}, "structure": {"cell": {"a": 5.891, "c": 7.215}, "sites": [["Ba", "1a", 0, 0, 0], ["Ba", "2d", "1/3", "2/3", 0.3129], ["In", "2d", "1/3", "2/3", 0.8325], ["W", "1b", 0, 0, 0.5], ["O", "3e", 0.5, 0, 0], ["O", "6i", 0.1552, 0.8448, 0.6522]], "relaxed_in": "r²SCAN", "starting_structure": "a calculated one from the Materials Project"}, "ground_state": {"method": "r²SCAN", "program": "dft", "energy_above_hull_meV_per_atom": 8, "band_gap_eV": 2.85, "band_gap_with_spin_orbit_eV": 2.76, "magnetic_order": "none"}, "notes_on_the_results": {"notes": ["With 2% less and more volume (steps of 0.02 in ln V), and the shape and atoms relaxed, the pressure changes by +2.99 and −2.70 GPa, which is a bulk modulus of 142 GPa. Each 1% of volume changes a by 0.34% and c by 0.32%.", "The r²SCAN gap changes by −37 meV when squeezed and by +40 meV when stretched, so dE/d ln V is 1.93 eV and dE/dP is −13.6 meV per GPa.", "The least direct gap changes by −36 meV when squeezed and by +40 meV when stretched, so its dE/d ln V is 1.91 eV and its dE/dP is −13.4 meV per GPa.", "The remaining notes are on the crystal's structure and ground state.", "The crystal lies 8 meV per atom above another structure of this formula, one from the Materials Project in space group Immm."]}, "run_times": {"this_property": ["r²SCAN relaxation in a fixed cell, 5 runs (15 atoms, 240 k-points): from 9 s (2 steps) to 14 s (6 steps) on 16 vCPUs (AMD EPYC), summing to 54 s.", "r²SCAN single point with band energies, 3 runs (15 atoms, 4×4×4 k-mesh, bands at 36 k-points): 16 to 19 s each on 4 vCPUs (AMD EPYC), summing to 54 s.", "Together these used 18 vCPU-minutes."]}}